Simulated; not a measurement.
{"formula": "Sr2Ag2Sn3", "space_group": "Cmcm", "property": "optical response and colour of a metal", "method": {"name": "r²SCAN", "program": "dft", "known_error": "In our tests on 21 metals, its reflectance near 633 nm missed the measured one by 4 percentage points in the median, but by 19 to 28 in copper, TiN and AuAl₂, and in an earlier test by 38 in VN."}, "notes": ["The spectrum is that of independent particles, without local fields or spin–orbit coupling. The free electrons' damping isn't calculated, but taken as 0.1 eV. The transitions between bands are smeared by 0.1 eV, and their lifetimes, which would smooth peaks and dips, are left out.", "A reflectance is a flat surface's at normal incidence, and the colour is that of its mirror reflection in daylight. They and ε are means over polarisations. The film is free-standing and has that mean ε, and the sunlight is AM1.5G. The sphere is far smaller than the wavelength, and a value for a range is a mean over photon energy.", "r²SCAN puts the filled d bands of Ag too high, so any transitions from them begin too low, in a true metal by some tenths of an eV.", "The lowest plasmon is taken as the first energy at which ε₁ rises through zero with an ε₂ under 2, or under 5 if that zero is sharp. The strongest peak of energy loss can lie far higher. Over 8 eV ε₁ often grazes zero, so the plasmon can be many eV wide, and another zero could have counted. Its energy hasn't been tested against measurement."], "structure": {"cell": {"a": 4.856, "b": 20.894, "c": 7.629}, "sites": [["Sr", "4c", 0, 0.0558, 0.25], ["Sr", "4c", 0, 0.8388, 0.25], ["Ag", "8f", 0, 0.3094, 0.5608], ["Sn", "4c", 0, 0.2244, 0.25], ["Sn", "8f", 0, 0.4366, 0.0655]], "relaxed_in": "r²SCAN", "starting_structure": "a calculated one from the Alexandria database"}, "values": {"unscreened_plasma_energy_of_free_electrons_eV": 3.32, "least_unscreened_plasma_energy_over_polarisations_eV": 2.57, "polarisation_of_plasmon_and_onset": "along a", "lowest_plasmon_eV": 11.49, "interband_onset_eV": null, "reflectance_percent": {"450 nm": 51, "550 nm": 51, "633 nm": 47, "650 nm": 45}, "permittivity_at_633_nm": {"ε1": 10, "ε2": 21}, "interband_ε2": {"0.5 eV": 22, "0.75 eV": 18, "1 eV": 14, "1.25 eV": 8.9, "1.5 eV": 9.7, "2 eV": 21, "3 eV": 14, "5 eV": 5.4}, "colour_CIELAB": {"L*": 76, "a*": -3, "b*": -1, "C*": 3}, "sunlight_absorbed_by_an_opaque_piece_percent": 51, "daylight_through_a_10_nm_film_percent": 22, "width_of_hyperbolic_range_eV": 0.0, "absorption_of_a_small_sphere_in_water_um2_per_um3": {"400 to 700 nm": 13, "700 to 1350 nm": 8.0}, "mean_interband_ε2_from_800_to_2500_nm": 14}, "ground_state": {"method": "r²SCAN", "program": "dft", "energy_above_hull_meV_per_atom": 9, "magnetic_order": "none"}, "notes_on_the_results": {"notes": ["The free electrons' plasma energy is 3.32 eV (4.1 along a, 3.1 along b and 2.6 along c). The plasmon is given for light polarised along a, where the crystal conducts best. That polarisation's ε₁ first rises through zero at 1.25 eV, but with an ε₂ of 4.6 that is too damped to count as a plasmon. With such a loss a zero counts only if its width is under a fifth of its energy, and this one's width is 0.31 eV. The lowest zero that is sharp, or has little loss, is the plasmon at 11.49 eV.", "Up to 8 eV, the mean ε₂ of the transitions between bands has a local peak of 21 at 2.2 eV. For light polarised along a, the ε₂ of the transitions between bands is already over 1 at 0.3 eV, the lowest energy that is looked at, so no onset is given. A clear window, in which it stays under 1 just above the plasmon, is looked for only where the plasmon lies under 5 eV.", "At 633 nm, by axis, ε is 7.6 + 7.6i along a, 12 + 34i along b and 11 + 21i along c. Depending on the polarisation, it reflects 32% along a, 58% along b and 50% along c, a contrast of 26 points.", "Between 0.5 and 5 eV, a small sphere of it in water absorbs with its most prominent peak at 1.16 eV, where its cross-section for each volume is 13 μm² per μm³ and ε is −3.1 + 4.6i for the polarisation that absorbs most. By 5 eV that cross-section has risen further, to 98. The sphere's plasmon needs ε₁ near −3.5 and a small ε₂.", "From 2.22 eV to 3.37 eV, ε₁ is negative for one polarisation and positive for another, and that is the widest of several such stretches. But to count as hyperbolic it has to be larger in size than ε₂ in both, and no such range is 0.05 eV wide. Within that stretch it comes nearest at 2.65 eV, where ε is 5.1 + 13i along a, −6.4 + 17i along b and −0.38 + 18i along c."]}, "run_times": {"this_property": ["r²SCAN single point with independent-particle optics (14 atoms, 162 k-points, 228 bands, k·p interpolation between the k-points): 4.0 min on 4 vCPUs (AMD EPYC)."]}}